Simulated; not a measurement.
{"step": "Ru(chd)(CO)3* → Ru(CO)3* + chd*", "covered_by": "H*, 16 in the cell, or 10.1 a nm²", "abbreviations": {"chd": "1,3-cyclohexadiene, C6H8"}, "face": "Ru(0001)", "about": "Part of a network of reactions for the thermal atomic layer deposition of Ru on itself. The slab was cut from the crystal at rev-vdW-DF2's lattice (a = 2.711, c = 4.276 Å), and is 6.4 Å thick, with its lowest 50% of atoms held. In rev-vdW-DF2's tests of this slab with Cl, CO and an adatom, a finer k-mesh than the energies' moved an energy of adsorption by up to 0.01 eV (0.5%), a wider cell (where the site was the same) by 0.01 eV (0.6%), and more held layers by 0.07 eV (3.3%), where the percentages are of those energies' mean size.", "method": "Plane-wave PAW DFT in our DFT code. rev-vdW-DF2 made the structures and vibrations, from starts that learned potentials proposed, and r²SCAN+rVV10, optB88-vdW and RPBE are single points on those structures. optB88-vdW is close kin to rev-vdW-DF2, so their agreement shows little. RPBE has no dispersion, so it binds large fragments too weakly, to the slab and to each other. A star marks what is adsorbed. Energies are electronic, with no zero-point energy unless they say so. PET-MAD ran with D3 dispersion. The slab is Ru100, with its lowest 50 atoms held, in a cell of 1.59 nm² by 25 Å, with a dipole correction. Its k-mesh is 2×2 shifted for structures and 3×3 shifted for energies, which are extrapolated from a Gaussian smearing of 0.2 eV. Each energy had a search for lower electronic states. rev-vdW-DF2's also tested for a magnet, and the other methods have spin only where it found one. In a bond or a structure the slab's atoms are marked (s) and the layer's (l), and z is from the slab's highest atom under the layer alone. Atoms count as bonded within 1.22 times the sum of their covalent radii plus 0.1 Å, and hollows of different stacking aren't told apart. Wavenumbers are with the slab held still, so by the reduced mass the stretch of a bond to one of its atoms is too low, by up to about half where that atom is much the lighter. The layer is held still too, so the stretch of a heavy atom's bond to one of its light atoms can be several times too low. The layer's copies are spectators, and whatever the equation names is added to them. Every structure has that same count, which stay whole on the slab but are arranged anew, and its energy is taken against the layer alone, as its own search arranged it, which needn't be the lowest way. What is added can squeeze the spectators into the rest of a small cell, which can cost more than on a wide face at this coverage. Only a metal atom that is added, bare or in a complex, may bond to spectators, and not if one of its ligands is their like. Any other bond to one counts as another species, and so as another step. Whether such a layer would form, or last at a process's temperature, isn't tested here. Each reactant and product is at its lowest found, in a cell of its own with the whole layer. But Ru(chd)(CO)3* was sought by landing the free molecule, so a lower form may lie behind a barrier. A path may pass through such a form, and the values still count from the given one.", "the_layer_alone_in_rev-vdW-DF2": {"copies_by_their_bonds": {"H to 3 Ru": 16}}, "search": "The learned potential PET-MAD began 64 scans, tried tops in 128 further arrangements of the spectators, and refined the lowest. DFT tried 1 of its lowest paths, and a lower one may exist. Moves between sites, of the spectators too, are taken to be faster than the step.", "known_errors": ["Against 15 barriers of small molecules on Ru, Rh, Ir and NiAl, derived from measurements (three are those of functionals that match molecular beams, one of them RPBE), the mean absolute error was 0.41 eV (46% of the mean size) in rev-vdW-DF2, 0.50 (55%) in r²SCAN+rVV10, 0.35 (39%) in optB88-vdW and 0.16 (18%) in RPBE. On average rev-vdW-DF2 put the 7 from the gas 0.56 eV (77%) too low, the 5 splittings on the surface 0.29 eV (31%) too low and the 3 recombinations 0.28 eV (22%) too high. In rev-vdW-DF2, 29 differences between them of over 0.2 eV (0.87 on average) were 58% off, and 86% had the right sign. So rev-vdW-DF2 missed our pass mark (0.2 eV and 25%, with differences under 50% off and 85% right in sign). RPBE met it. Trends between faces are barely tested. No measured case had a halogen, a precursor or a large ligand, or was on Mo or a silicide.", "In all 26 whole reactions that were checked against tabulated enthalpies (of metal halides, carbonyls and RuO₄), all four methods put the way from the gaseous precursor to the film too far uphill, by a mean 1.6 to 1.9 eV a molecule (47% to 57% of the mean size). Their spread doesn't show this error, and how it's shared among the steps is unknown.", "That check is of clean faces. Among spectators only two values were checked, water's binding among O on Ru and CO's barrier to burning among O on Rh (with 0.44 of a layer, against the measured 0.5), and the mean absolute error was 0.18 eV (20% of the mean size) in rev-vdW-DF2, 0.33 (37%) in r²SCAN+rVV10, 0.18 (21%) in optB88-vdW and 0.27 (30%) in RPBE. These are too few for a pass.", "A lower arrangement may exist. A fragment that is no step's reactant has seldom had such a start.", "Of 161 random states and tops on covered faces, a search twice as long from another seed found one lower by over 0.1 eV for 29 (18%), by 1.12 eV at most, and only a higher one for 25. It found one for 1 of the 2 that had none.", "In 14 random cases with no spin in the narrower cells, VASP's r²SCAN+rVV10 gave the saddles' heights over their two ends within 0.008 eV of this program's on average (1.0% of their mean size), and 0.04 eV at worst."], "outcome": "On the lowest proposed path DFT couldn't converge this step's saddle, so the barrier is only an estimate, which may be too high or too low. The top is no stationary point: DFT relaxed it with its reacting coordinates held where PET-MAD's path was highest, and with springs on any other bond within the adsorbate that was about to part. Its distances from the slab were held too, as a first relaxation slid away from that point or was otherwise unsound. ", "entrance": "PET-MAD pressed the molecule through the layer onto the slab and lifted it off in several ways, and DFT relaxed only the highest point of the lowest one or two, with the height of its centre held and springs that keep its bonds from stretching far, which can raise it. A point whose layer then moved by over 0.8 Å is passed over, so the easiest way in may be lower. It lay 3.1 Å from the slab, and at -0.52 eV against the free molecule in rev-vdW-DF2. So no clear barrier over the gas was seen, but the potential may hide one further in.", "in_rev-vdW-DF2": {"apart": {"Ru(chd)(CO)3*": "Ru to 3 Ru; C to 3 Ru (×3); O to 1 Ru (×3)"}, "at_the_top": {"bonds_to_the_slab_Å": {"Ru1–Ru(s)": [2.51, 2.81, 2.82], "C2–Ru(s)": [2.23], "C4–Ru(s)": [2.17], "C6–Ru(s)": [2.2, 2.38], "H7–Ru(s)": [1.97], "C14–Ru(s)": [2.27, 2.39], "C20–Ru(s)": [2.0, 2.22, 2.23], "O21–Ru(s)": [2.21]}, "own_bonds_Å": {"C2–C4": 1.49, "C4–C6": 1.49, "C6–H7": 1.15, "C6–C8": 1.52, "C8–C11": 1.53, "C2–C14": 1.49, "C11–C14": 1.53, "Ru1–C16": 1.86, "C16–O17": 1.16, "Ru1–C18": 1.9, "C18–O19": 1.16, "Ru1–C20": 2.13, "C20–O21": 1.25}, "bader_charge_e": -1.08, "bader_charges_e": {"Ru1": 0.54, "C2": -0.12, "C4": -0.15, "C6": -0.2, "C8": 0.04, "C11": 0.05, "C14": -0.2, "C16": 0.9, "O17": -1.11, "C18": 0.9, "O19": -1.11, "C20": 0.37, "O21": -1.05}, "work_function_eV": {"the_layer_alone": 5.28, "with_it": 4.94}, "wavenumbers_cm-1": "24i 47 60 73 86 96 116 133 158 164 176 188 223 247 265 276 331 341 368 409 415 426 438 489 493 507 520 534 552 745 765 789 838 855 897 952 988 995 1003 1025 1096 1100 1140 1169 1198 1215 1228 1259 1297 1328 1410 1425 1436 1940 1981 2444 2587 2678 2889 2903 2926 2957 2967", "to_the_nearest_spectators_Å": ["H15–H(l) 2.04", "O21–H(l) 2.50", "H10–H(l) 2.55"]}}, "notes": ["The clean face's top is no saddle."], "run_times": ["a search for a fragment's layers with the learned potential PET-MAD (138 atoms): 2,236 s on 16 vCPUs (AMD EPYC).", "anneals by molecular dynamics, and relaxations with a learned potential, and not DFT (116 atoms): 110 s on one shared H100.", "relaxations with a learned potential, and not DFT (116 atoms): 1 s on one shared H100.", "rev-vdW-DF2 relaxation of a slab in our DFT code, 5 runs (116 atoms): 65 to 255 s each on 16 vCPUs (AMD EPYC, Intel Xeon).", "rev-vdW-DF2 single point on a slab in our DFT code, with a search for lower electronic states, 3 runs (116 atoms): 39 to 776 s each on 16 vCPUs (AMD EPYC).", "a search for a fragment's poses with the learned potential PET-MAD (121 atoms): 662 s on 16 vCPUs (AMD EPYC).", "a search for a step's saddles with the learned potential PET-MAD, 2 runs (121 to 137 atoms): 5,382 to 7,858 s each on 16 vCPUs (AMD EPYC).", "a search for a fragment's poses among spectators with the learned potential PET-MAD (137 atoms): 978 s on 16 vCPUs (AMD EPYC).", "rev-vdW-DF2 search for a saddle and its ends in our DFT code, with the learned potential PET-MAD choosing the steps (137 atoms): 16,146 s on 16 vCPUs (AMD EPYC).", "r²SCAN+rVV10 single point on a slab in our DFT code, with a search for lower electronic states, 2 runs (116 to 137 atoms): 365 to 691 s each on 16 vCPUs (AMD EPYC).", "optB88-vdW single point on a slab in our DFT code, with a search for lower electronic states, 2 runs (116 to 137 atoms): 90 to 213 s each on 16 vCPUs (AMD EPYC).", "RPBE single point on a slab in our DFT code, with a search for lower electronic states, 2 runs (116 to 137 atoms): 61 to 169 s each on 16 vCPUs (AMD EPYC).", "rev-vdW-DF2 relaxation of a held top in our DFT code, with the learned potential PET-MAD choosing the steps (137 atoms): 220 s on 16 vCPUs (AMD EPYC).", "a run of our DFT code that needed more memory (137 atoms): 1,373 s on 16 vCPUs (AMD EPYC).", "rev-vdW-DF2 single point on a slab in our DFT code, with a search for lower electronic states (137 atoms): 852 s on 32 vCPUs (Intel Xeon).", "rev-vdW-DF2 force constants of an adsorbate by finite differences in our DFT code, 4 runs (137 atoms): 1,554 to 2,119 s each on 16 vCPUs (AMD EPYC)."]}